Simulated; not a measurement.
{"formula": "Ni(BrO4)2·6H2O", "space_group": "P-3", "property": "orbital make-up of the electronic states", "method": {"name": "r²SCAN+rVV10, with Löwdin's projections of the states", "program": "our DFT code", "known_error": "In our tests on 61 crystals, our DFT code and VASP agreed within 0.05 eV on a centre and 1 point on a share nine times in ten, but another choice of orbitals often changes a share by 10 to 60% of itself, and typically moves a centre by 0.1 eV, or by 0.3 for an early metal's d and 0.7 for a metal's p."}, "notes": ["Our DFT code projects the states on free atoms' orbitals, made orthogonal by Löwdin's method, and our own script averages over energy, so counts and shares are approximate.", "A shell's centre is the mean energy of the middle 80% of its filled states, over all its element's atoms, and its marks are the means around their 10% and 90% points. Its count includes its share of the bonds, so a formally empty shell has one too.", "What a shell has below the lowest energy that is counted, as in the 2s bands of N, O and F, is left out, so its count can be short.", "Energies are from the valence-band top, and states are counted down to −12 eV. A shell may have gaps between its marks, so its centre is a mean and needn't be a level. Weight in a distant band can pull a mark far out, and the centre too.", "The shares of the highest filled and the lowest empty state are means over any states that are degenerate with them. Those within 0.3 eV can differ, since a flatter band nearby can outweigh that state.", "The rest of the states lies in shells that aren't named, such as most elements' outer s, or in no orbital, as between the atoms. At the lowest empty state it is so large that the named shells are a poor description. Most metals' empty p shells aren't projected on, so their neighbours' counts and shares take in part of that weight.", "These states are calculated without spin–orbit coupling, which would split Br 4p.", "The remaining notes are on the crystal's structure and ground state.", "Without a U, the gap in r²SCAN+rVV10 of a compound with moments on an open d shell can be several times too narrow.", "r²SCAN+rVV10 can choose the wrong magnetic order, or give one to a crystal that really has none."], "caution": "The crystal's structure or ground state is in some doubt; see the notes after the results.", "structure": {"cell": {"a": 7.84, "c": 4.879}, "sites": [["Ni", "1a", 0, 0, 0], ["H", "6g", 0.1074, 0.359, 0.1515], ["H", "6g", 0.0662, 0.7934, 0.3377], ["Br", "2d", "1/3", "2/3", 0.677], ["O", "2d", "1/3", "2/3", 0.345], ["O", "6g", 0.0828, 0.2401, 0.2489], ["O", "6g", 0.1218, 0.4935, 0.789]], "relaxed_in": "r²SCAN+rVV10", "starting_structure": "a measured one from the Crystallography Open Database"}, "values": {"filled_shells": {"Ni 3d": {"electrons_per_atom": 8.2, "centre_eV": -0.85, "lower_mark_eV": -4.2, "upper_mark_eV": 0.0}, "H 1s": {"electrons_per_atom": 0.3, "centre_eV": -7.65, "lower_mark_eV": -8.4, "upper_mark_eV": -4.7}, "Br 4p": {"electrons_per_atom": 1.7, "centre_eV": -7.14, "lower_mark_eV": -7.9, "upper_mark_eV": -5.6}, "O 2p": {"electrons_per_atom": 4.9, "centre_eV": -3.83, "lower_mark_eV": -7.9, "upper_mark_eV": -1.4}}, "shares_within_0.3_eV_of_the_valence_band_top_percent": {"Ni 3d": 76, "O 2p": 22, "H 1s": 1, "the rest": 2}, "shares_within_0.3_eV_of_the_conduction_band_bottom_percent": {"O 2p": 49, "H 1s": 12, "the rest": 39}, "shares_of_the_highest_filled_state_percent": {"Ni 3d": 91, "O 2p": 8, "H 1s": 1, "the rest": 1}, "shares_of_the_lowest_empty_state_percent": {"O 2p": 45, "H 1s": 15, "the rest": 40}, "other_spins_edge_below_the_valence_band_top_eV": 0.13, "other_spins_edge_above_the_conduction_band_bottom_eV": 0.01, "top_and_bottom_have_opposite_spins": true}, "ground_state": {"method": "r²SCAN+rVV10", "program": "our DFT code", "energy_above_hull_meV_per_atom": 128, "magnetic_order": "ferromagnetic", "kind_of_order_is_decided_in_this_method": false}, "notes_on_the_results": {"notes": ["The remaining notes are on the crystal's structure and ground state.", "Its volume ends 11% smaller and its cell's c ends 10% shorter than in the measured structure from which it began. The calculation leaves out thermal and zero-point expansion.", "The magnetic order is undecided, since the lowest states are too close to rank with confidence."]}, "run_times": {"this_property": ["Our DFT code, r²SCAN+rVV10 single point with density of states (29 atoms, 80 k-points, 768-point k-mesh for the density of states, spin-polarised): 54 s on 16 vCPUs (AMD EPYC)."]}}